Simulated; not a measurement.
{"formula": "FeF2", "space_group": "P4_2/mnm", "property": "relaxed structure and ground state", "method": {"name": "vdW-DF3-opt2", "program": "VASP 6.6.1", "in_general": "The crystal is relaxed with density functional theory in VASP, a plane-wave PAW code, using vdW-DF3-opt2, a nonlocal van der Waals functional, with spin. DFT starts from a learned potential's guess (PET-MAD or PET-OMat) where that lies near the starting structure, and from the starting structure too where the guess goes far. A few collinear magnetic orders are tried wherever a moment survives, and the relaxation keeps the starting symmetry unless such an order lowers it. All this is at 0 K, for perfectly ordered crystals, without zero-point energy, spin–orbit coupling or a Hubbard U. VASP gives the energies, forces and stresses, and our own optimiser moves the atoms and the cell, with the stress corrected for the finite cutoff.", "caveats": ["This functional's exchange is a GGA's, which makes a magnetic insulator's gap far too narrow, or closes it. In our test rev-vdW-DF2 gave NiCl₂ 1.0 eV, where HSE06 gave 4.2."]}, "notes": ["This functional's exchange is a GGA's, which makes a magnetic insulator's gap far too narrow, or closes it. In our test rev-vdW-DF2 gave NiCl₂ 1.0 eV, where HSE06 gave 4.2."], "structure": {"cell": {"a": 4.657, "c": 3.337}, "sites": [["Fe", "2a", 0, 0, 0], ["F", "4f", 0.3003, 0.3003, 0]], "relaxed_in": "vdW-DF3-opt2", "starting_structure": "a measured one from the Crystallography Open Database", "before_relaxation": {"space_group": "P4_2/mnm", "cell": {"a": 4.695, "c": 3.31}, "sites": [["Fe", "2a", 0, 0, 0], ["F", "4f", 0.301, 0.301, 0]]}}, "values": {"volume_Å3_per_atom": 12.06, "density_g_per_cm3": 4.31, "formation_energy_eV_per_atom": -1.996, "band_gap_eV": 0.31, "least_direct_gap_eV": 0.31, "magnetic_order": "antiferromagnetic", "net_spin_moment_μB_per_formula_unit": 0.0, "largest_atomic_spin_moment_μB": 3.29}, "measured": ["Measured at an unlisted temperature: a = 4.695 Å and c = 3.310 Å (Baur and Khan, Acta Crystallographica B, 1971; COD 9007536). The relaxed volume is 0.8% smaller. In the measured cell, the relaxed fractional coordinates put every atom within 0.01 Å of its measured place."], "notes_on_the_results": {"notes": ["Relaxed FeF₂: space group P4_2/mnm, 6 atoms in the primitive cell, 12.06 Å³ per atom, 4.31 g/cm³", "Neighbours: Fe has 6 F (2 at 1.98 and 4 at 2.12 Å) [FeF₆ octahedron, angles 76 to 104°]. F has 3 Fe (1 at 1.98 and 2 at 2.12 Å). The shortest Fe–Fe distance is 3.34 Å.", "Formation energy: −1.996 eV per atom, from ferromagnetic bcc Fe (space group Im-3m) and F₂ molecules.", "Magnetism: antiferromagnetic, with no net moment. Spins are parallel out to 3.34 Å, and opposed in all of the Fe–Fe pairs at 3.69 Å and in none at 4.66 Å. The spins form alternating (100) layers, 2.3 Å apart. The moments within atomic spheres, whose radii are about 0.4 of each atom's shortest bond and so grow with it, are Fe ±3.29 μB.", "This is the lowest state found from nine collinear starts. On the structure relaxed from parallel spins, rougher runs with fewer k-points give the states these energies in meV per Fe, by the share of Fe–Fe pairs that are opposed: this order (none at 3.36 Å, all at 3.70 Å and none at 4.66 Å), −53; none at 3.36 Å, half at 3.70 Å and all at 4.66 Å, −29; none at 3.36 Å, half at 3.70 Å and half at 4.66 Å, −27; half at 3.36 Å, half at 3.70 Å and half at 4.66 Å, −23; all at 3.36 Å, half at 3.70 Å and half at 4.66 Å, −22; parallel, 0. With each relaxed and with the full k-points, this state lies 54 meV per Fe below parallel spins. The list leaves out further states, from −22 up.", "Band gap (vdW-DF3-opt2): 0.31 eV, direct, at A. The valence bands are as high at a point near k = (0.5, 0.5, 0.36), to within 0.01 eV. The conduction bands are as low at a point near k = (0.26, 0.26, 0.17), to within 0.01 eV. Here k is in the reciprocal axes of the conventional cell."]}, "run_times": {"this_calculation": ["VASP, vdW-DF3-opt2 single point, 13 runs: from 19 s (6 atoms, 175 k-points, light settings) to 2.6 min (12 atoms, 64 k-points, spin-polarised, light settings) on 16 vCPUs, summing to 15 min.", "VASP, vdW-DF3-opt2 single point (24 atoms, 32 k-points, spin-polarised, light settings): 5.5 min on 32 vCPUs (Intel Xeon).", "The learned potential PET-OMat, finite-difference Hessian to precondition DFT's relaxation, 2 runs (6 atoms): 7 to 8 s each on 4 vCPUs (AMD EPYC).", "VASP, vdW-DF3-opt2 relaxation, 2 runs (6 atoms, spin-polarised): 1.9 min (175 k-points, 3 steps) and 3.7 min (250 k-points, 5 steps) on 16 vCPUs.", "VASP, vdW-DF3-opt2 single point with band energies (6 atoms, 300 k-points, bands at 316 k-points, spin-polarised): 2.4 min on 16 vCPUs (AMD EPYC).", "Together these used 8.9 vCPU-hours."]}}